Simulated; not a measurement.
{"formula": "BaCoGa4", "space_group": "Pmma", "property": "orbital make-up of the electronic states", "method": {"name": "r²SCAN, with Löwdin's projections of the states", "program": "our DFT code", "known_error": "In our tests on 61 crystals, our DFT code and VASP agreed within 0.05 eV on a centre and 1 point on a share nine times in ten, but another choice of orbitals often changes a share by 10 to 60% of itself, and typically moves a centre by 0.1 eV, or by 0.3 for an early metal's d and 0.7 for a metal's p."}, "notes": ["Our DFT code projects the states on free atoms' orbitals, made orthogonal by Löwdin's method, and our own script averages over energy, so counts and shares are approximate.", "A shell's centre is the mean energy of the middle 80% of its filled states, over all its element's atoms, and its marks are the means around their 10% and 90% points. Its count includes its share of the bonds, so a formally empty shell has one too.", "Energies are from the Fermi level, and states are counted down to −12 eV, or −17 for Ba 5p, Ga 4s and Ga 4p. A shell may have gaps between its marks, so its centre is a mean and needn't be a level. Weight in a distant band can pull a mark far out, and the centre too.", "Densities of states are of both spins, and are converged to about 5%, except beside narrow peaks and in dips. Those at the Fermi level are averaged over about 0.1 eV, so beside a steep edge they take in its tail.", "The rest of the states lies in shells that aren't named, such as most elements' outer s, or in no orbital, as between the atoms. Most metals' empty p shells aren't projected on, so their neighbours' counts and shares take in part of that weight.", "The empty d shell of Ba is projected on for the shares, and not for the counts.", "The d shell of Ba is wide enough to take in part of the neighbours' states, so its weight at the Fermi level can be too high.", "These states are calculated without spin–orbit coupling, which would split Ba 5p.", "The remaining notes are on the crystal's structure and ground state.", "r²SCAN puts the magnetic metals Cr, Fe and Co too low in energy beside many of their compounds, so one that has been made can seem unstable, most of all where that element is among its competing phases."], "caution": "The crystal's structure or ground state is in some doubt; see the notes after the results.", "structure": {"cell": {"a": 7.735, "b": 4.011, "c": 7.774}, "sites": [["Ba", "2e", 0.25, 0, 0.4026], ["Co", "2e", 0.25, 0, 0.8435], ["Ga", "2a", 0, 0, 0], ["Ga", "2f", 0.25, 0.5, 0.059], ["Ga", "4j", 0.0765, 0.5, 0.7486]], "relaxed_in": "r²SCAN", "starting_structure": "a calculated one from the Alexandria database"}, "values": {"filled_shells": {"Ba 5p": {"electrons_per_atom": 5.9, "centre_eV": -13.62, "lower_mark_eV": -13.9, "upper_mark_eV": -12.7}, "Co 3d": {"electrons_per_atom": 8.0, "centre_eV": -1.6, "lower_mark_eV": -3.1, "upper_mark_eV": -0.5}, "Ga 4s": {"electrons_per_atom": 1.2, "centre_eV": -5.98, "lower_mark_eV": -9.9, "upper_mark_eV": -2.3}, "Ga 4p": {"electrons_per_atom": 2.2, "centre_eV": -3.26, "lower_mark_eV": -9.0, "upper_mark_eV": -0.5}}, "states_at_the_fermi_level_per_eV_per_atom": 0.41, "mean_states_per_eV_per_atom_in_ranges_from_the_fermi_level": {"−1.5 to 0 eV": 0.77, "−0.3 to 0 eV": 0.5, "0 to 0.3 eV": 0.33, "0 to 1.5 eV": 0.33}, "shares_at_the_fermi_level_percent": {"Ga 4p": 44, "Co 3d": 33, "Ba 5d": 13, "Ga 4s": 6, "the rest": 4}, "states_at_the_fermi_level_per_eV_per_atom_of_its_element": {"Ba 5d": 0.32, "Co 3d": 0.81, "Ga 4s": 0.034, "Ga 4p": 0.27}}, "ground_state": {"method": "r²SCAN", "program": "our DFT code", "energy_above_hull_meV_per_atom": 81, "magnetic_order": "antiferromagnetic", "kind_of_order_is_decided_in_this_method": false}, "notes_on_the_results": {"notes": ["Within 1.5 eV of the Fermi level the density of states, per eV and atom and averaged over about 0.1 eV, is highest (1.09) at the lower end of that range. Within 1.5 eV of the Fermi level it is lowest (0.27) at +1.05 eV.", "The remaining notes are on the crystal's structure and ground state.", "The magnetic order is undecided, since the lowest states are too close to rank with confidence. Only some starts reach its moments, and DFT often gives such a metal moments that the real one lacks, so this one's may not be real."]}, "run_times": {"this_property": ["Our DFT code, r²SCAN single point with density of states, 4 runs (24 atoms, 720-point k-mesh for the density of states, spin-polarised): from 3.5 min (135 k-points) to 8.3 min (364 k-points) on 16 vCPUs (AMD EPYC), summing to 26 min.", "Of these, the runs added for the analysis of the shells (methods run: r²SCAN) used 3.1 vCPU-hours.", "Of these, the runs added for the analysis of the Fermi level (methods run: r²SCAN) used 3.7 vCPU-hours.", "A calculation may also rest on runs that weren't added for it."]}}